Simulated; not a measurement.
{"formula": "NaCuF3", "space_group": "P2_1/c", "property": "electric field gradients and quadrupole couplings", "method": {"name": "r²SCAN+U (U = 3 eV on Cu)", "program": "dft", "known_error": "In our tests on 74 crystals, none a known magnet or with a U, 83 quadrupole couplings lay typically 10% from the measured ones, but small ones can be far off, and in four salts with nearly degenerate d orbitals Fe's Mössbauer splittings were mostly 1.6 to 3 times too large."}, "notes": ["The gradients are for atoms at rest. Vzz is the tensor's principal value of largest size. A coupling is the size of eQVzz/h, for the isotope's tabulated quadrupole moment Q (Stone, IAEA, INDC(NDS)-0833, 2021). A site's number counts its element's sites in the structure's order.", "The gradients are those of the magnetic state, whose order, uneven filling of the orbitals or slight distortion can give a site a gradient or an asymmetry that the structure's symmetry forbids. Where it makes a site's atoms differ, the largest is given. An NQR line leaves out the hyperfine field of that order, which would split it.", "The remaining notes are on the crystal's structure and ground state.", "In our tests on five chlorides and bromides, the gap in r²SCAN with a U was up to 1.5 eV too narrow. We have tested no fluoride, whose gap may be several eV too narrow.", "r²SCAN+U can choose the wrong magnetic order, or give one to a crystal that really has none."], "caution": "Some of these results are doubtful; see the notes after them.", "structure": {"cell": {"a": 5.32, "b": 5.524, "c": 9.332, "beta": 122.14}, "sites": [["Na", "4e", 0.2173, 0.0631, 0.7396], ["Cu", "2a", 0, 0, 0], ["Cu", "2d", 0.5, 0, 0.5], ["F", "4e", 0.1338, 0.2088, 0.4481], ["F", "4e", 0.2222, 0.6907, 0.4327], ["F", "4e", 0.387, 0.0427, 0.2742]], "relaxed_in": "r²SCAN+U (U = 3 eV on Cu)", "starting_structure": "a calculated one from the Materials Project"}, "values": {"sites": {"Na": {"Vzz_1e21_V_per_m2": -0.59, "asymmetry": 0.82, "isotope": "23Na", "quadrupole_coupling_size_MHz": 1.48, "highest_NQR_line_MHz": 0.816}, "Cu1": {"Vzz_1e21_V_per_m2": -22.9, "asymmetry": 0.03, "Vzz_axis": "at 89° to its shortest bond (to F)", "isotope": "63Cu", "quadrupole_coupling_size_MHz": 122, "highest_NQR_line_MHz": 61.0}, "Cu2": {"Vzz_1e21_V_per_m2": 25.4, "asymmetry": 0.13, "Vzz_axis": "towards a neighbouring F", "isotope": "63Cu", "quadrupole_coupling_size_MHz": 135, "highest_NQR_line_MHz": 67.8}, "F1": {"Vzz_1e21_V_per_m2": 10.0, "asymmetry": 0.14}, "F2": {"Vzz_1e21_V_per_m2": 9.73, "asymmetry": 0.1}, "F3": {"Vzz_1e21_V_per_m2": 9.93, "asymmetry": 0.11}}}, "ground_state": {"method": "r²SCAN+U", "program": "dft", "energy_above_hull_meV_per_atom": 0, "magnetic_order": "antiferromagnetic"}, "notes_on_the_results": {"notes": ["By Löwdin's projections, Cu1's d orbitals hold 9.16 electrons, and dxy + dx²−y² − (dxz + dyz)/2 − dz² is −0.77, with z along the axis of Vzz; Cu2's d orbitals hold 9.16 electrons, and dxy + dx²−y² − (dxz + dyz)/2 − dz² is +0.80, with z along the axis of Vzz. These counts move charge from anions to cations, so they compare only between sites with like neighbours, and to about 0.03 electron. A positive imbalance makes Vzz more positive, but uneven p orbitals, which aren't counted, often outweigh it.", "Where the asymmetry is near 1, Vzz's sign and axis say little.", "The remaining notes are on the crystal's structure and ground state.", "The electrons with a U may settle in several states, and this is the lowest that a search found in this cell."]}, "run_times": {"this_property": ["r²SCAN+U single point with electric field gradients (20 atoms, 168 k-points, spin-polarised): 37 s on 16 vCPUs (AMD EPYC).", "r²SCAN+U single point (20 atoms, 168 k-points, spin-polarised): 58 s on 16 vCPUs (AMD EPYC).", "Together these used 25 vCPU-minutes."]}}